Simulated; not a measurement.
{"formula": "Mg2Cu2Al", "space_group": "Immm", "property": "optical response and colour of a metal", "method": {"name": "r²SCAN", "program": "dft", "known_error": "In our tests on 21 metals, its reflectance near 633 nm missed the measured one by 4 percentage points in the median, but by 19 to 28 in copper, TiN and AuAl₂, and in an earlier test by 38 in VN."}, "notes": ["The spectrum is that of independent particles, without local fields or spin–orbit coupling. The free electrons' damping isn't calculated, but taken as 0.1 eV. The transitions between bands are smeared by 0.1 eV, and their lifetimes, which would smooth peaks and dips, are left out.", "A reflectance is a flat surface's at normal incidence, and the colour is that of its mirror reflection in daylight. They and ε are means over polarisations. The film is free-standing and has that mean ε, and the sunlight is AM1.5G. The sphere is far smaller than the wavelength, and a value for a range is a mean over photon energy. The dip is the lowest clear local minimum from 390 to 750 nm, and its place is only rough.", "r²SCAN puts the filled d bands of Cu too high, so any transitions from them begin too low, in a true metal by some tenths of an eV.", "The lowest plasmon is taken as the first energy at which ε₁ rises through zero with an ε₂ under 2, or under 5 if that zero is sharp. The strongest peak of energy loss can lie far higher. Over 8 eV ε₁ often grazes zero, so the plasmon can be many eV wide, and another zero could have counted. Its energy hasn't been tested against measurement."], "structure": {"cell": {"a": 4.095, "b": 5.091, "c": 7.767}, "sites": [["Mg", "4i", 0, 0, 0.3065], ["Cu", "4g", 0, 0.26, 0], ["Al", "2b", 0, 0.5, 0.5]], "relaxed_in": "r²SCAN", "starting_structure": "a calculated one from the Alexandria database"}, "values": {"unscreened_plasma_energy_of_free_electrons_eV": 6.69, "least_unscreened_plasma_energy_over_polarisations_eV": 5.17, "polarisation_of_plasmon_and_onset": "along a", "lowest_plasmon_eV": 12.97, "interband_onset_eV": null, "reflectance_percent": {"450 nm": 71, "550 nm": 60, "633 nm": 65, "650 nm": 66}, "permittivity_at_633_nm": {"ε1": -7.8, "ε2": 13}, "dip_in_reflectance": {"wavelength_nm": 570, "reflectance_percent": 58}, "interband_ε2": {"0.5 eV": 80, "0.75 eV": 67, "1 eV": 35, "1.25 eV": 21, "1.5 eV": 16, "2 eV": 13, "3 eV": 9.8, "5 eV": 3.5}, "plasmonic_quality_−ε1/ε2_at_633_nm": 0.59, "colour_CIELAB": {"L*": 83, "a*": 2, "b*": -7, "C*": 8}, "sunlight_absorbed_by_an_opaque_piece_percent": 25, "daylight_through_a_10_nm_film_percent": 22, "width_of_hyperbolic_range_eV": 0.0, "absorption_of_a_small_sphere_in_water_um2_per_um3": {"400 to 700 nm": 14, "700 to 1350 nm": 3.5}, "mean_interband_ε2_from_800_to_2500_nm": 41}, "ground_state": {"method": "r²SCAN", "program": "dft", "energy_above_hull_meV_per_atom": 64, "magnetic_order": "none"}, "notes_on_the_results": {"notes": ["The free electrons' plasma energy is 6.69 eV (7.9 along a, 6.7 along b and 5.2 along c). The plasmon is given for light polarised along a, where the crystal conducts best. With the transitions between bands, the lowest plasmon lies at 12.97 eV, where that polarisation's ε₁ rises through zero and ε₂, with the free electrons' part, is 0.62.", "Up to 8 eV, the mean ε₂ of the transitions between bands has a local peak of 22 at 2.4 eV. For light polarised along a, the ε₂ of the transitions between bands is already over 1 at 0.3 eV, the lowest energy that is looked at, so no onset is given. A clear window, in which it stays under 1 just above the plasmon, is looked for only where the plasmon lies under 5 eV.", "At 633 nm, by axis, ε is −12 + 8.4i along a, 1.7 + 17i along b and −13 + 15i along c. Depending on the polarisation, it reflects 75% along a, 49% along b and 69% along c, a contrast of 26 points.", "Between 0.5 and 5 eV, a small sphere of it in water absorbs with its most prominent peak at 2.10 eV, where its cross-section for each volume is 14 μm² per μm³ and ε is −7.5 + 9.7i for the polarisation that absorbs most. By 5 eV that cross-section has risen further, to 139. The sphere's plasmon needs ε₁ near −3.5 and a small ε₂.", "From 1.87 eV to 2.23 eV, ε₁ is negative for one polarisation and positive for another. But to count as hyperbolic it has to be larger in size than ε₂ in both, and no such range is 0.05 eV wide. Within that stretch it comes nearest at 2.08 eV, where ε is −8.1 + 9.4i along a, 3.0 + 21i along b and −7.9 + 17i along c."]}, "run_times": {"this_property": ["r²SCAN single point with independent-particle optics (5 atoms, 756 k-points, 378-point k-mesh for the optics, 57 bands, k·p interpolation between the k-points): 50 s on 4 vCPUs (AMD EPYC)."]}}